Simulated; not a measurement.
{"series": "On β-ZrF₄(100) with one added ZrF₄ unit, a reagent hands one acac to one Zr atom, and leaves with one of the surface's halogen atoms", "what_changes": "the reagent", "about": "These values are gathered from the members' own records, and the series may have further members that aren't given here. A pair of members is compared in the methods that have both. The methods disagree on it if two put it in opposite orders, each by more than any stated margin, and it's otherwise too close to tell if one is within that margin. Signs are counted likewise. A percentage is null where the mean size is within the margin. Agreement between methods doesn't show that they're right.", "quantities": [{"quantity": "the reaction energy, in eV", "methods_and_checks": ["A model of a step in thermal atomic layer etching. Materials and reagents are varied systematically, so this pair needn't be a known or workable etch. A star marks what is bound to the surface. Each gas is the one written molecule, though some would condense or form dimers, as those of Al and Ga do strongly. Plane-wave PAW DFT on slabs in the DFT code, with no zero-point terms. A learned potential proposed the structures, r²SCAN+rVV10 converged them, and any other method is a single point on those. This sort missed our check against the temperatures at which chlorosilanes begin to exchange Cl for F on fluoride powders, which tests only an order. Over 14 cases, the path's highest point over the free reagent in r²SCAN+rVV10 put 16 of 22 like pairs (73%) in the measured order, where the mark was 75% and chance gives 50%. No other reagent or sort of surface was tested. Si(CH₃)₄, which doesn't react, lay above SiCl₄ on 5 of the 5 fluorides that have both values, where the mark was 5 of 6. No single step's measured barrier was found. RPBE has no dispersion term, so can put a state that dispersion binds, as it does a large adsorbed molecule, far too high. The methods' agreement is therefore also counted without it. A search with twice the effort and another seed led DFT to a highest saddle or a product over 0.1 eV lower in 8 of 28 repeated cases (by up to 1.19 eV), and to another sort of outcome in 3. On bare oxides alone, it found a lower one in 4 of 7. "], "members": [{"member": "Hacac", "note": "F* + Hacac → acac* + HF. acac is acetylacetonate. The surfaces before and after are each in the lowest form that was found with the ligand on that atom, and not the path's own. In that form the metal atom has moved by 1.7 Å, and the value includes that. Any moves count from a rebuilt surface, 0.06 eV below the prepared one in r²SCAN+rVV10, in which the Zr atom has 6 F as neighbours. r²SCAN+rVV10 chose those forms, and in rev-vdW-DF2, RPBE and HSE06-D3(BJ) the path's own starting surface is lower. Its own record lists a doubt.", "r²SCAN+rVV10": -0.83, "rev-vdW-DF2": -1.04, "RPBE": -1.32, "HSE06-D3(BJ)": -1.17, "ωB97M-V": -0.9}, {"member": "Sn(acac)₂", "note": "F* + Sn(acac)₂ → acac* + SnF(acac). acac is acetylacetonate. The surfaces before and after are each in the lowest form that was found with the ligand on that atom, and not the path's own. In that form the metal atom has moved by 1.7 Å, and the value includes that. Any moves count from a rebuilt surface, 0.06 eV below the prepared one in r²SCAN+rVV10, in which the Zr atom has 6 F as neighbours. r²SCAN+rVV10 chose those forms, and in rev-vdW-DF2, RPBE and HSE06-D3(BJ) the path's own starting surface is lower. Its own record lists a doubt.", "r²SCAN+rVV10": -1.06, "rev-vdW-DF2": -1.3, "RPBE": -1.89, "HSE06-D3(BJ)": -1.4, "ωB97M-V": -1.04}], "agreement": {"margin": 0.03, "all methods but RPBE": {"on_each_member's_sign": {"agree": 2, "disagree": 0}, "on_each_pair's_order": {"agree": 1, "disagree": 0}}, "all methods": {"on_each_member's_sign": {"agree": 2, "disagree": 0}, "on_each_pair's_order": {"agree": 1, "disagree": 0}}, "rev-vdW-DF2 against r²SCAN+rVV10": {"on_each_member's_sign": {"agree": 2, "disagree": 0}, "on_each_pair's_order": {"agree": 1, "disagree": 0}, "mean_difference": -0.225, "mean_absolute_difference_as_percent_of_the_mean_size": 23.8, "mean_absolute_difference_in_changes_between_members_as_percent_of_their_mean_size": 13.0}, "HSE06-D3(BJ) against r²SCAN+rVV10": {"on_each_member's_sign": {"agree": 2, "disagree": 0}, "on_each_pair's_order": {"agree": 1, "disagree": 0}, "mean_difference": -0.34, "mean_absolute_difference_as_percent_of_the_mean_size": 36.0, "mean_absolute_difference_in_changes_between_members_as_percent_of_their_mean_size": 0.0}, "ωB97M-V against r²SCAN+rVV10": {"on_each_member's_sign": {"agree": 2, "disagree": 0}, "on_each_pair's_order": {"agree": 1, "disagree": 0}, "mean_difference": -0.025, "mean_absolute_difference_as_percent_of_the_mean_size": 4.8, "mean_absolute_difference_in_changes_between_members_as_percent_of_their_mean_size": 39.1}, "RPBE against r²SCAN+rVV10": {"on_each_member's_sign": {"agree": 2, "disagree": 0}, "on_each_pair's_order": {"agree": 1, "disagree": 0}, "mean_difference": -0.66, "mean_absolute_difference_as_percent_of_the_mean_size": 69.8, "mean_absolute_difference_in_changes_between_members_as_percent_of_their_mean_size": 147.8}}}]}